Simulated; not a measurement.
{"formula": "C30H30CoF6N6O2", "space_group": "P-1", "property": "magnetic ordering temperature, exchange couplings and magnons", "method": {"name": "r²SCAN+rVV10 fit to collinear orders' energies, with a classical Monte Carlo", "program": "The DFT code and UppASD 6.0.2", "known_error": "On insulators in our tests, it came within a quarter of the measured ordering temperature for 8 of 17, and was mostly too high."}, "notes": ["These values belong to the calculated collinear order, which may well not be the real one, and another order would have others.", "The couplings are from the energies of collinear orders, with the relaxed crystal held. 12 runs were made, in cells of up to 150 atoms. The k-meshes have 8 points.", "The Curie–Weiss temperature is much rougher than an ordering temperature, and can have the wrong sign where couplings compete.", "With the same couplings, quantum spins S would have mean-field and Curie–Weiss temperatures (S + 1)/S times as large as these classical ones.", "The remaining notes are on the crystal's structure and ground state.", "Without a U, the gap in r²SCAN+rVV10 of a compound with moments on an open d shell can be several times too narrow.", "r²SCAN+rVV10 can choose the wrong magnetic order, or give one to a crystal that really has none."], "caution": "Some of these results are doubtful; see the notes after them.", "values": {"curie_temperature_K": null}, "structure": {"cell": {"a": 8.199, "b": 9.026, "c": 10.782, "alpha": 72.71, "beta": 69.93, "gamma": 81.97}, "sites": [["N", "2i", 0.1047, 0.2249, 0.9527], ["N", "2i", 0.2175, 0.9362, 0.845], ["N", "2i", 0.3652, 0.2264, 0.4419], ["H", "2i", 0.0719, 0.5369, 0.279], ["H", "2i", 0.066, 0.918, 0.733], ["H", "2i", 0.1115, 0.5962, 0.7617], ["H", "2i", 0.1053, 0.296, 0.5073], ["H", "2i", 0.141, 0.1173, 0.4635], ["H", "2i", 0.1859, 0.2949, 0.3328], ["H", "2i", 0.24, 0.1302, 0.0874], ["H", "2i", 0.2735, 0.3226, 0.6072], ["H", "2i", 0.3094, 0.6158, 0.8855], ["H", "2i", 0.3032, 0.8273, 0.5561], ["H", "2i", 0.3766, 0.3746, 0.0542], ["H", "2i", 0.3951, 0.9551, 0.9355], ["H", "2i", 0.3501, 0.1245, 0.2352], ["H", "2i", 0.434, 0.1721, 0.6229], ["H", "2i", 0.4939, 0.3578, 0.5089], ["Co", "1a", 0, 0, 0], ["C", "2i", 0.0495, 0.6474, 0.2113], ["C", "2i", 0.0673, 0.3541, 0.8615], ["C", "2i", 0.1332, 0.7709, 0.2063], ["C", "2i", 0.1436, 0.4955, 0.8354], ["C", "2i", 0.1977, 0.9027, 0.7377], ["C", "2i", 0.2142, 0.2376, 0.0172], ["C", "2i", 0.2519, 0.742, 0.2939], ["C", "2i", 0.1905, 0.2334, 0.4358], ["C", "2i", 0.2537, 0.5063, 0.9038], ["C", "2i", 0.2899, 0.3735, 0.998], ["C", "2i", 0.3309, 0.852, 0.6387], ["C", "2i", 0.3803, 0.9247, 0.85], ["C", "2i", 0.3938, 0.2716, 0.5511], ["C", "2i", 0.5013, 0.8326, 0.6471], ["C", "2i", 0.5229, 0.8774, 0.7552], ["O", "2i", 0.1296, 0.9134, 0.1382], ["F", "2i", 0.2047, 0.8383, 0.3774], ["F", "2i", 0.2532, 0.5966, 0.376], ["F", "2i", 0.4176, 0.7721, 0.2156]], "relaxed_in": "r²SCAN+rVV10", "starting_structure": "a measured one from the Crystallography Open Database"}, "ground_state": {"method": "r²SCAN+rVV10", "program": "dft", "energy_above_hull_meV_per_atom": 278, "magnetic_order": "ferromagnetic", "kind_of_order_is_decided_in_this_method": false}, "notes_on_the_results": {"notes": ["The fit is too poor for any of the figures below to be given as a value. Such a misfit comes from couplings of more than two spins, from orbitals that are filled differently in different orders, or from longer couplings than could be fitted.", "They are fitted to E = −Σ J e·e over pairs of unit vectors, so a positive J favours parallel spins. There are 3 couplings, out to 10.8 Å, which take in those of longer bonds. Of the couplings, 2 are too small to tell from none, and taken as none. The fit misses the energies by 0.00 meV per spin, where those energies span 0.04 meV per spin. The spins are Co 3.0 μB, by the orders' net moments.", "The chief couplings in meV, each with the first atom's number of such neighbours: Co–Co −0.02 (2 at 9.03 Å).", "All of one atom's couplings add up to: Co −0.04 meV.", "Cooled in UppASD, the model ends in a spiral or canted state, 0.04 meV per spin below this order. In that state the Co–Co pairs at 9.03 Å that are parallel in this order have a mean cosine of −1.00.", "In a classical Monte Carlo (UppASD) it is disordered even at a twenty-fifth of the 0.14 K of mean field, so no ordering temperature or magnons are given. Its couplings of over a twentieth of the strongest join the spins only into chains. The Curie–Weiss temperature is −0.14 K for these classical spins.", "The remaining notes are on the crystal's structure and ground state.", "The crystal's relaxation moved far from the starting structure.", "Its volume ends 9% smaller and its cell's a ends 7% shorter than in the measured structure from which it began. The calculation leaves out thermal and zero-point expansion.", "The magnetic order is undecided, since the lowest states are too close to rank with confidence. The spins lie 8.2 Å or more apart and hardly couple, so they would be paramagnetic at all but the lowest temperatures."]}, "run_times": {"this_property": ["r²SCAN+rVV10 single point, 12 runs (150 atoms, 8 k-points, spin-polarised): 19 to 89 s each on 16 vCPUs, summing to 7.9 min.", "UppASD, classical Heisenberg Monte Carlo temperature scan with the model's ground state (1 spin and 1 coupling per cell, supercells of some thousands of spins): 15 s on 16 vCPUs (AMD EPYC).", "Together these used 2.2 vCPU-hours."]}}